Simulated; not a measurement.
{"formula": "InGaO3", "space_group": "P6_3/mmc", "property": "self-trapping of a carrier as a small polaron", "of": {"carrier": "electron"}, "method": {"name": "r²SCAN supercell at one k-point, searched from several distortions in PBEsol, with the carrier's self-interaction avoided by taking its energy from an orbital of the distorted, neutral cell and its forces from a run with a twentieth of it", "program": "VASP 6.6.1, with our DFT code for the permittivities", "known_error": "In 34 cases in oxides and halides, of which only three were free holes, it agreed with measurement on whether a carrier traps itself."}, "notes": ["A starting distortion around a single atom was calculated for In and Ga, and for no other element.", "The remaining notes are on the crystal's structure and ground state.", "The gap of an oxide of Zn, Cd, In or tetravalent Sn in r²SCAN is often half the real one."], "structure": {"cell": {"a": 3.321, "c": 12.045}, "sites": [["In", "2a", 0, 0, 0], ["Ga", "2c", "1/3", "2/3", 0.25], ["O", "2b", 0, 0, 0.25], ["O", "4f", "1/3", "2/3", 0.0875]], "relaxed_in": "r²SCAN", "starting_structure": "a measured one from the Crystallography Open Database"}, "values": {"trapping_energy_eV": 0.0}, "ground_state": {"method": "r²SCAN", "program": "our DFT code", "energy_above_hull_meV_per_atom": 0, "magnetic_order": "none"}, "notes_on_the_results": {"notes": ["The supercell has 90 atoms, and its images lie 10.0 Å apart. In that cell, at one mean-value k-point, away from Γ, VASP relaxed three starting distortions with PBEsol, in which none bound the electron, and then the likeliest of them with r²SCAN. In r²SCAN, at that k-point, the undistorted cell's lowest empty orbital is 50% on O, 25% on In and 25% on Ga, counting only what lies within spheres about the atoms, which would miss much of it if it is s-like.", "No self-trapped electron was found. From the likeliest starting structure it spread too far to count as localised in both functionals, even when the forces that it exerts on the atoms were artificially increased. So the trapping energy is given as 0. A large polaron, wider than the cell, isn't ruled out."]}, "run_times": {"this_property": ["Our DFT code, r²SCAN single point (10 atoms, 98 k-points): 6 s on 4 vCPUs (Intel Xeon Platinum 8259CL).", "Our DFT code, r²SCAN DFPT Γ-point phonons, permittivity and Born charges with their ground state (10 atoms, 192 k-points, further k-points of its own for the field's response): 4 s on one H100 GPU.", "pydefect, finite-size charge corrections: 3 s on 4 vCPUs (AMD EPYC)."]}}